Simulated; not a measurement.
{"formula": "La7Ga3N2", "space_group": "Cmmm", "property": "Bader charges", "method": {"name": "r²SCAN, with Bader's analysis of the density", "program": "our DFT code", "known_error": "In our tests on over 100 crystals, our DFT code's and VASP's mean charges of an element differed by 0.01 e in the median, and by about 0.3 e at most, in perchlorates, where our DFT code's match a calculation with all the electrons."}, "notes": ["Sites are numbered by element in the order of the structure's list, and are given only where an element's atoms differ by 0.05 e or more.", "A Bader charge is not an oxidation state: in a salt it's usually smaller, and in an alloy it also counts how the atoms share the space.", "Our own script averages the atoms' charges, and gives any maximum of the density on a bond between two like atoms of a non-metal or metalloid to those atoms.", "Electrons between the atoms, as in an electride, count as an atom's unless the density has a maximum there."], "structure": {"cell": {"a": 5.117, "b": 24.855, "c": 4.945}, "sites": [["La", "2a", 0, 0, 0], ["La", "4i", 0, 0.2044, 0], ["La", "4i", 0, 0.3964, 0], ["La", "4j", 0, 0.0977, 0.5], ["Ga", "2c", 0.5, 0, 0.5], ["Ga", "4j", 0, 0.308, 0.5], ["N", "4i", 0, 0.1043, 0]], "relaxed_in": "r²SCAN", "starting_structure": "a calculated one from the Alexandria database"}, "values": {"mean_charges_e": {"La": 1.22, "Ga": -1.63, "N": -1.84}, "charges_of_unlike_sites_e": {"La1": 1.16, "La2": 1.21, "La3": 1.24, "La4": 1.24, "Ga1": -1.81, "Ga2": -1.53}, "mean_basin_volumes_Å3": {"La": 25.0, "Ga": 37.0, "N": 14.2}}, "ground_state": {"method": "r²SCAN", "program": "our DFT code", "energy_above_hull_meV_per_atom": 65, "magnetic_order": "none"}, "run_times": {"this_property": ["Our DFT code, r²SCAN single point with Bader charges (12 atoms, 280 k-points): 16 s on 16 vCPUs (AMD EPYC)."]}}